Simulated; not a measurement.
{"title": "The resistivity that dilute Al adds to TiSi2", "method": "Plane-wave PAW DFT in our DFT code, at 570 eV with a Fermi–Dirac smearing of 0.1 eV. In a small cell of 96 sites, r²SCAN relaxed each defect from one or more shaken starts with no symmetry, and the lowest end was searched for lower electronic and magnetic states in each functional but LAK, which is run without spin, and only where r²SCAN finds no moment. A moment that gains under 0.01 eV is dropped. That form, and up to two within 0.2 eV of it, were then relaxed with their symmetry held in a large cell of 192 sites at the crystal's own lattice, which chose between them. The resistivity is that of a lone defect in the infinite metal, to all orders in the large cell's self-consistent potential (on 3×3×3 k-points), and is averaged over its equivalent sites and orientations. One at.% is one defect for each 100 of the crystal's atoms. PBEsol, RPBE and LAK take the same structure, scaled to their own volume of the crystal. It's the cold, dilute limit, with no phonons, clusters or Kondo effect, and with no spin–orbit coupling unless that is named.", "our tests": "In our r²SCAN tests on about ten symmetric defects in six good metals, a denser mesh or a smearing of 0.04 eV changed the resistivity by at most 2%, and a cell of half the size by at most 4% (or 5% for one very weak scatterer). On 28 impurities' places, about twice as many fresh starts of the same kinds found nothing lower by more than about 0.01 eV, but other kinds of start often did. The functionals' spread is no bound on the error. Where H, B, C, N, O, F, P, S, Cl or Ar stands for a host atom, it was also searched from farther off that site. That found a lower form or pair at about one site in five, as their records say. Other guests had that search only in a few roomy hosts. About 600 of the searched sites also had a wider search in VASP, which led to a still lower form or pair at about 4% of them, so some of the rest probably have one too.", "lab check": "This method passed its lab check on elemental metals. The main method differed from the measured residual resistivities of 67 solutes and vacancies, in 12 elemental metals, by 30% on average, where our limit for passing is 35%. The 6 vacancies were off by a factor of 1.6 on average (5 too high), and the 12 solutes in cobalt by a factor of 1.6 on average (11 too low). The worst was a magnetic solute, too low by a factor of 4.9 in r²SCAN, but within a quarter in three other functionals. The main method differed from 6 less certain values, among them Ru's only two, by a factor of 2.3 on average. We found no measurement for Rh, Ir or a compound.", "host": {"formula": "TiSi2", "structure": "C54", "space group": "Fddd (70)", "a, b and c in r²SCAN, Å": [4.779, 8.229, 8.523]}, "defects": [{"defect": "Al on the Ti site", "the added resistivity in the dilute limit, in µΩ·cm per at.%, as a mean over directions": {"r²SCAN": 25.0, "PBEsol": 26.0, "RPBE": 25.4, "LAK": 24.1}, "the methods' range, as % of their mean": 8, "that resistivity along each axis, in r²SCAN": {"a": 26.6, "b": 23.0, "c": 25.4}, "that resistivity from the small cell, in r²SCAN": {"relaxed": 24.5, "with the host's atoms left on their sites": 16.9}, "the relaxed defect, in r²SCAN": {"nearest atoms' distances from it, Å (and those of their sites in the perfect crystal)": ["4 Si at 2.60 (2.55)", "4 Si at 2.82 (2.74)", "2 Si at 2.88 (2.78)", "4 Ti at 3.18 (3.19)"], "largest move of a host atom, Å": 0.1, "swelling of the crystal at a fixed number of sites, Å³, from the stress": 1.3, "Bader charge, e": 1.82, "host atoms' median Bader charges, e": {"Ti": 1.25, "Si": -0.62}}, "search": {"starts": 1}}, {"defect": "Al on the Si site", "the added resistivity in the dilute limit, in µΩ·cm per at.%, as a mean over directions": {"r²SCAN": 2.77, "PBEsol": 2.74, "RPBE": 2.86, "LAK": 2.75}, "the methods' range, as % of their mean": 4, "that resistivity along each axis, in r²SCAN": {"a": 2.66, "b": 2.96, "c": 2.68}, "that resistivity from the small cell, in r²SCAN": {"relaxed": 2.74, "with the host's atoms left on their sites": 1.76}, "the relaxed defect, in r²SCAN": {"nearest atoms' distances from it, Å (and those of their sites in the perfect crystal)": ["2 Si at 2.55 (2.53)", "2 Ti at 2.61 (2.54)", "1 Si at 2.72 (2.70)", "2 Si at 2.74 (2.78)", "2 Ti at 2.79 (2.75)", "1 Ti at 2.81 (2.75)", "2 Si at 3.14 (3.18)", "2 Si at 3.16 (3.21)"], "largest move of a host atom, Å": 0.07, "swelling of the crystal at a fixed number of sites, Å³, from the stress": 3.8, "Bader charge, e": 0.98, "host atoms' median Bader charges, e": {"Ti": 1.25, "Si": -0.63}}, "search": {"starts": 1}}], "where it sits": {"about": "Each place's energy over the lowest one's, in eV, with any host atom that it replaces returned to the crystal. Vibrations are left out, and this doesn't say how much dissolves. The energies depend on the host's chemical potentials, and are given at the two outer bounds, where one of its own point defects costs nothing. A compound that forms a second phase first can stop an eV or more short of either. A functional is left out if those defects lack it, or if in it they would form by themselves. A place that is lowest at both bounds is lowest at any composition, and otherwise these don't settle it.", "at the bound that is rich in Ti": {"on the Ti site": {"r²SCAN": 3.55, "PBEsol": 3.47, "RPBE": 3.33}, "on the Si site": {"r²SCAN": 0.0, "PBEsol": 0.0, "RPBE": 0.0}}, "at the bound that is rich in Si": {"on the Ti site": {"r²SCAN": 0.0, "PBEsol": 0.0, "RPBE": 0.0}, "on the Si site": {"r²SCAN": 1.93, "PBEsol": 1.82, "RPBE": 1.72}}, "halfway between those": {"on the Ti site": {"r²SCAN": 0.81, "PBEsol": 0.83, "RPBE": 0.81}, "on the Si site": {"r²SCAN": 0.0, "PBEsol": 0.0, "RPBE": 0.0}}}, "series": ["The resistivity of Al in place of an atom in conductors for wiring", "The resistivity of foreign atoms on the Ti site of TiSi2", "The resistivity of foreign atoms on the Si site of TiSi2"], "structures, in r²SCAN": {"crystal": {"primitive vectors, Å": [[2.3894, 4.1146, 0.0], [-2.3894, 4.1146, 0.0], [2.3894, 0.0, 4.2614]], "atoms, Å": ["Ti 1.1947 6.172 2.1307", "Ti 0 4.1146 0", "Si 1.1947 0.7206 2.1307", "Si 1.1947 3.394 2.1307", "Si 0 1.3367 0", "Si 0 6.8926 0"], "supercell, in primitive vectors": [[2, 0, 2], [-4, 2, 2], [2, -4, -2]]}, "Al on the Ti site": {"place in the crystal, Å": [1.195, 6.172, 2.131], "nearest atoms, from there": ["Al 0 0 0", "Si 1.211 -0.756 -2.169", "Si -1.211 0.756 -2.169", "Si 1.211 0.756 2.169", "Si -1.211 -0.756 2.169", "Si 2.46 -1.388 0.026", "Si 2.46 1.388 -0.026", "Si -2.46 -1.388 -0.026", "Si -2.46 1.388 0.026", "Si 0 2.882 0", "Si 0 -2.882 0", "Ti 1.184 2.054 -2.125", "Ti -1.184 -2.054 -2.125", "Ti 1.184 -2.054 2.125", "Ti -1.184 2.054 2.125", "Si -1.2 3.388 -2.131", "Si 1.2 3.388 2.131", "Si -1.2 -3.388 2.131", "Si 1.2 -3.388 -2.131", "Si -3.596 -0.715 -2.149", "Si -3.596 0.715 2.149", "Si 3.596 0.715 -2.149", "Si 3.596 -0.715 2.149", "Si -0.002 -1.324 -4.274", "Si 0.002 1.324 -4.274", "Si 0.002 -1.324 4.274", "Si -0.002 1.324 4.274"]}, "Al on the Si site": {"place in the crystal, Å": [1.195, 0.721, 2.131], "nearest atoms, from there": ["Al 0 -0.026 0", "Si -1.203 0.628 -2.151", "Si 1.203 0.628 2.151", "Ti -1.22 -0.737 2.19", "Ti 1.22 -0.737 -2.19", "Si 0 2.689 0", "Si 2.355 -1.418 -0.012", "Si -2.355 -1.418 0.012", "Ti 2.423 1.357 0.006", "Ti -2.423 1.357 -0.006", "Ti 0 -2.838 0", "Si -1.177 2.013 2.114", "Si 1.177 2.013 -2.114", "Si -1.174 -2.036 -2.114", "Si 1.174 -2.036 2.114", "Ti -1.199 3.398 -2.133", "Ti 1.199 3.398 2.133", "Si -3.588 0.61 2.138", "Si 3.588 0.61 -2.138", "Ti 3.587 -0.725 2.128", "Ti -3.587 -0.725 -2.128", "Si -1.203 -3.504 2.138", "Si 1.203 -3.504 -2.138", "Ti -0.001 1.34 4.273", "Ti 0.001 1.34 -4.273", "Si 0.005 -1.438 4.277", "Si -0.005 -1.438 -4.277"]}}, "run_times": ["r²SCAN relaxation of the perfect crystal in our DFT code (6 atoms): 26 s on 8 vCPUs (AMD EPYC).", "r²SCAN relaxations from several starts, without symmetry, in our DFT code, 2 runs (96 atoms): 328 to 456 s each on 16 vCPUs (AMD EPYC, Intel Xeon).", "r²SCAN search for lower electronic states in our DFT code, 2 runs (96 atoms): 369 to 387 s each on 16 vCPUs (AMD EPYC).", "PBEsol stresses of the perfect crystal, for its volume, in our DFT code (6 atoms): 46 s on 8 vCPUs (AMD EPYC).", "PBEsol search for lower electronic states in our DFT code, 2 runs (96 atoms): 149 to 252 s each on 16 vCPUs (AMD EPYC).", "RPBE stresses of the perfect crystal, for its volume, in our DFT code (6 atoms): 32 s on 8 vCPUs (AMD EPYC).", "RPBE search for lower electronic states in our DFT code, 2 runs (96 atoms): 137 to 226 s each on 16 vCPUs (AMD EPYC).", "r²SCAN relaxation in our DFT code, 2 runs (192 atoms): 191 to 276 s each on 16 vCPUs (AMD EPYC).", "r²SCAN residual resistivity in our DFT code, 6 runs (96 to 192 atoms): 98 to 362 s each on 16 vCPUs (AMD EPYC, Intel Xeon).", "PBEsol residual resistivity in our DFT code, 2 runs (192 atoms): 172 to 306 s each on 16 vCPUs (AMD EPYC).", "RPBE residual resistivity in our DFT code, 2 runs (192 atoms): 201 to 305 s each on 16 vCPUs (AMD EPYC, Intel Xeon).", "LAK stresses of the perfect crystal, for its volume, in our DFT code (6 atoms): 49 s on 8 vCPUs (AMD EPYC).", "LAK residual resistivity in our DFT code, 2 runs (192 atoms): 241 to 343 s each on 16 vCPUs (AMD EPYC).", "r²SCAN single point on the perfect supercell in our DFT code, 2 runs (96 to 192 atoms): 23 to 41 s each on 16 vCPUs (AMD EPYC).", "PBEsol single point on the perfect supercell in our DFT code (192 atoms): 27 s on 16 vCPUs (AMD EPYC).", "RPBE single point on the perfect supercell in our DFT code (192 atoms): 26 s on 16 vCPUs (AMD EPYC).", "r²SCAN stresses of the perfect crystal, for its volume, in our DFT code (6 atoms): 47 s on 8 vCPUs (AMD EPYC)."]}